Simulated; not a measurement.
{"formula": "Sr5Ga3", "space_group": "I4/mcm", "property": "Bader charges", "method": {"name": "r²SCAN, with Bader's analysis of the density", "program": "our DFT code", "known_error": "In our tests on over 100 crystals, our DFT code's and VASP's mean charges of an element differed by 0.01 e in the median, and by about 0.3 e at most, in perchlorates, where our DFT code's match a calculation with all the electrons."}, "notes": ["Sites are numbered by element in the order of the structure's list, and are given only where an element's atoms differ by 0.05 e or more.", "A Bader charge is not an oxidation state: in a salt it's usually smaller, and in an alloy it also counts how the atoms share the space.", "Our own script averages the atoms' charges, and gives any maximum of the density on a bond between two like atoms of a non-metal or metalloid to those atoms."], "caution": "Some of these results are doubtful; see the notes after them.", "values": {"mean_charges_e": null}, "structure": {"cell": {"a": 8.34, "c": 16.287}, "sites": [["Sr", "4c", 0, 0, 0], ["Sr", "16l", 0.1795, 0.6795, 0.1441], ["Ga", "4a", 0, 0, 0.25], ["Ga", "8h", 0.3967, 0.8967, 0]], "relaxed_in": "r²SCAN", "starting_structure": "a calculated one, made by putting other elements into a structure from the Materials Project or the Crystallography Open Database and relaxing it with the learned potential PET-OMat"}, "ground_state": {"method": "r²SCAN", "program": "our DFT code", "energy_above_hull_meV_per_atom": 12, "magnetic_order": "ferromagnetic"}, "notes_on_the_results": {"notes": ["A run for this analysis departs from the ground state's: a moment differs by 0.32 μB. So one of the two isn't converged, or they are in different states. For that reason its figures, which follow, don't count as the crystal's values.", "Bader charges, in e, as each element's mean: Sr +1.21 and Ga −2.01.", "Where an element's atoms differ, their charges by site are: Ga1 −2.70 and Ga2 −1.67.", "The atoms' regions have mean volumes, in Å³, of: Sr 25.5 and Ga 51.9.", "The remaining notes are on the crystal's structure and ground state.", "DFT often gives a metal weak moments that the real one lacks, so this one's may not be real."]}, "run_times": {"this_property": ["Our DFT code, r²SCAN single point with Bader charges, 2 runs (16 atoms, 144 k-points, spin-polarised): 81 to 94 s each on 16 vCPUs (AMD EPYC)."]}}